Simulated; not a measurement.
{"formula": "Rh3TlSnS2", "space_group": "R-3m", "property": "relaxed structure and formation energy", "method": {"name": "r²SCAN", "program": "dft", "known_error": "On compounds other than oxides and halides in our tests, it missed measured formation enthalpies by 0.06 eV per atom and volumes by 1.6% on average. Its competing phases and elements may have used any of our builds. Put on one zero, their energies agreed within 0.13 meV per atom in nine of ten, but about one magnetic run in fifty ended in another state."}, "notes": ["A learned potential took the relaxation's first steps, and DFT finished it. No distortion of lower symmetry was looked for, except any that an order of spins or orbitals brings, so the crystal may be unstable against one.", "The values with spin–orbit coupling rest on a further run, with no atom moved. All the others leave it out.", "The hull is built from a list of measured and predicted phases of these elements, in the same method. Most of those were relaxed by a learned potential and then loosely by DFT, which in a few left the potential's cell as it was.", "In our tests the cohesive energies of 22 transition metals missed by 0.4 eV per atom on average, and a compound carries its elements' errors in proportion.", "Without spin–orbit coupling, which lowers free atoms of Tl, Pb, Bi and Po, the cohesive energy is too high.", "The formation energy is relative to fcc Rh, hcp Tl, grey Sn and orthorhombic S₈.", "Our list of phases has no other structure of this formula, so none was compared.", "Its two gaps alone don't show whether spin–orbit coupling has inverted the bands.", "With spin–orbit coupling a gap in r²SCAN is usually too narrow, unless the bands are inverted, so it needn't be nearer the real one than the gap without."], "caution": "Some of these results are doubtful; see the notes after them.", "values": {"formation_energy_eV_per_atom": -0.515, "energy_above_hull_meV_per_atom": 0, "cohesive_energy_eV_per_atom": 4.45, "band_gap_eV": 0.18, "gap_is_direct": false, "least_direct_gap_eV": 0.32, "density_g_per_cm3": 9.07, "volume_Å3_per_atom": 18.21, "magnetic_order": "none", "formation_energy_with_spin_orbit_eV_per_atom": -0.51, "band_gap_with_spin_orbit_eV": 0.06, "least_direct_gap_with_spin_orbit_eV": 0.18, "dimensions_of_bonding": 3, "is_polar": false, "nearest_neighbours_Å": {"Rh–S": 2.3, "Rh–Sn": 2.82, "Rh–Tl": 2.83}, "neighbours": {"Rh": "2 S at 2.30 Å (180° apart), 4 Rh at 2.82 Å, 2 Sn at 2.82 Å and 2 Tl at 2.83 Å", "Tl": "6 Rh at 2.83 Å and 6 S at 3.33 Å [2 more S at 3.94 Å]", "Sn": "6 Rh at 2.82 Å and 2 S at 3.00 Å", "S": "3 Rh at 2.30 Å, 1 Sn at 3.00 Å and 3 Tl at 3.33 Å"}, "shortest_distances_of_other_pairs_Å": {"Tl–Sn": 3.99}, "lowest_mixture_of_other_formulas": [{"formula": "Rh17S15", "space_group": "Pm-3m", "share_of_atoms": 0.408, "formation_energy_eV_per_atom": -0.553, "structure_is_from": "the Materials Project"}, {"formula": "RhSn", "space_group": "Pnma", "share_of_atoms": 0.286, "formation_energy_eV_per_atom": -0.488, "structure_is_by_analogy": true}, {"formula": "Rh3Tl2S2", "space_group": "R-3m", "share_of_atoms": 0.161, "formation_energy_eV_per_atom": -0.409, "structure_is_from": "the Materials Project"}, {"formula": "Tl2S", "space_group": "P3", "share_of_atoms": 0.145, "formation_energy_eV_per_atom": -0.436, "structure_is_from": "the Materials Project"}], "energy_above_that_mixture_meV_per_atom": -21}, "structure": {"cell": {"a": 5.637, "c": 13.892}, "sites": [["Rh", "9d", 0.5, 0, 0.5], ["Tl", "3a", 0, 0, 0], ["Sn", "3b", 0, 0, 0.5], ["S", "6c", 0, 0, 0.2838]], "relaxed_in": "r²SCAN", "before_relaxation": {"source": "a calculated one, made by putting other elements into a structure from the Materials Project or the Crystallography Open Database and relaxing it with the learned potential PET-OMat", "space_group": "R-3m", "cell": {"a": 5.668, "c": 13.979}, "sites": [["Rh", "9d", 0.5, 0, 0.5], ["Tl", "3a", 0, 0, 0], ["Sn", "3b", 0, 0, 0.5], ["S", "6c", 0, 0, 0.2837]]}}, "notes_on_the_results": {"notes": ["With a gap as narrow as this crystal's, r²SCAN can put the wrong valley lowest, as it does in Ge.", "Through its 6 S, Tl shares edges with 6 Tl. That count leaves out Rh and Sn.", "The RhSn in the mixture lies 27 meV per atom below a measured form, which is in space group P2_13 (COD 1538742).", "No moments survive from a start with parallel spins.", "The band gap is indirect, from the zone-boundary point k = (0, 0, 1.5) to a point near k = (0.35, 0.35, 0). The least direct gap lies at the zone-boundary point k = (0, 0, 1.5). Here k is in the reciprocal axes of the conventional cell.", "In r²SCAN, a gap as narrow as this crystal's is often half the real one, or less."]}, "run_times": {"relaxation_and_ground_state": ["The learned potential PET-MAD, first guess at the structure, which DFT may not use (7 atoms): 16 s on 4 vCPUs (AMD EPYC).", "r²SCAN single point, 6 runs (7 atoms): from 6 s (98 k-points, light settings) to 14 s (7×7×7 k-mesh) on 4 vCPUs (Intel Xeon), summing to 57 s.", "r²SCAN relaxation (7 atoms, 5×5×5 k-mesh, 5 steps): 14 s on 4 vCPUs (Intel Xeon).", "r²SCAN single point with band energies, 2 runs (7 atoms, 6×6×6 k-mesh): 10 s (bands at 19 k-points) and 28 s (bands at 113 k-points) on 4 vCPUs (Intel Xeon).", "r²SCAN+SOC single point with band energies (7 atoms, 98 k-points, bands at 10 k-points): 17 s on 4 vCPUs (Intel Xeon).", "r²SCAN+SOC single point with band energies (7 atoms, 98 k-points, with a search for the band edges over many further k-points): 14 s on 16 vCPUs (Intel Xeon).", "Together these used 13 vCPU-minutes."]}}